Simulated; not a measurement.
{"formula": "Rb2EuCl4", "space_group": "I4/mmm", "property": "electric field gradients and quadrupole couplings", "method": {"name": "r²SCAN+rVV10", "program": "dft", "known_error": "In our tests on 74 crystals, none a known magnet or with a U, 83 quadrupole couplings lay typically 10% from the measured ones, but small ones can be far off, and in four salts with nearly degenerate d orbitals Fe's Mössbauer splittings were mostly 1.6 to 3 times too large."}, "notes": ["The gradients are for atoms at rest. Vzz is the tensor's principal value of largest size. A coupling is the size of eQVzz/h, for the isotope's tabulated quadrupole moment Q (Stone, IAEA, INDC(NDS)-0833, 2021). A site's number counts its element's sites in the structure's order.", "Spin–orbit coupling is left out, which can move the gradients at and beside Eu. In our tests it moved some heavy elements' by next to nothing, and Bi's in Bi₂Se₃ by over half.", "We haven't compared a gradient at Eu with measurement, so the known error doesn't cover it.", "The gradients are those of the magnetic state, whose order, uneven filling of the orbitals or slight distortion can give a site a gradient or an asymmetry that the structure's symmetry forbids. Where it makes a site's atoms differ, the largest is given. An NQR line leaves out the hyperfine field of that order, which would split it.", "The remaining notes are on the crystal's structure and ground state.", "r²SCAN can make the volume of a compound of divalent Eu 5% too small.", "r²SCAN puts europium's filled 4f states too high, so the real gap may be much wider than r²SCAN's.", "r²SCAN+rVV10 can choose the wrong magnetic order, or give one to a crystal that really has none."], "caution": "The crystal's structure or ground state is in some doubt; see the notes after the results.", "values": {"sites": {"Rb": {"Vzz_1e21_V_per_m2": -2.74, "asymmetry": 0.0, "isotope": "87Rb", "quadrupole_coupling_size_MHz": 8.85, "highest_NQR_line_MHz": 4.42}, "Eu": {"Vzz_1e21_V_per_m2": -2.68, "asymmetry": 0.0, "isotope": "151Eu", "quadrupole_coupling_size_MHz": 58.5, "highest_NQR_line_MHz": 17.5}, "Cl1": {"Vzz_1e21_V_per_m2": -1.32, "asymmetry": 0.23, "Vzz_axis": "along c", "isotope": "35Cl", "quadrupole_coupling_size_MHz": 2.61, "highest_NQR_line_MHz": 1.32}, "Cl2": {"Vzz_1e21_V_per_m2": 0.26, "asymmetry": 0.0, "Vzz_axis": "along c (towards a neighbouring Eu)", "isotope": "35Cl", "quadrupole_coupling_size_MHz": 0.522, "highest_NQR_line_MHz": 0.261}}}, "structure": {"cell": {"a": 5.51, "c": 16.507}, "sites": [["Rb", "4e", 0, 0, 0.3609], ["Eu", "2a", 0, 0, 0], ["Cl", "4c", 0, 0.5, 0], ["Cl", "4e", 0, 0, 0.17]], "relaxed_in": "r²SCAN+rVV10", "starting_structure": "a calculated one from the Open Quantum Materials Database"}, "ground_state": {"method": "r²SCAN+rVV10", "program": "dft", "energy_above_hull_meV_per_atom": 81, "magnetic_order": "ferromagnetic", "kind_of_order_is_decided_in_this_method": false}, "notes_on_the_results": {"notes": ["By Löwdin's projections, Cl1's p orbital along the axis of Vzz holds 1.88 electrons, and the two across it 1.83 each on average; Cl2's p orbital along the axis of Vzz holds 1.86 electrons, and the two across it 1.91 each on average. These counts move charge from anions to cations, so they compare only between sites with like neighbours, and to about 0.03 electron. In our tests an imbalance of under 0.2 electron followed the gradient poorly.", "The remaining notes are on the crystal's structure and ground state.", "The magnetic order is undecided, since the lowest states are too close to rank with confidence."]}, "run_times": {"this_property": ["r²SCAN+rVV10 single point with electric field gradients (7 atoms, 200 k-points, spin-polarised): 65 s on 4 vCPUs (Intel Xeon).", "r²SCAN+rVV10 single point (7 atoms, 200 k-points, spin-polarised): 96 s on 4 vCPUs (Intel Xeon).", "Together these used 11 vCPU-minutes."]}}